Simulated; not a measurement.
{"formula": "Ba4SbPO", "space_group": "I4mm", "property": "Pockels effect", "method": {"name": "r²SCAN perturbation theory for χ⁽²⁾, the Raman tensors and the Born charges, and r²SCAN+rVV10 finite displacements for the vibrations at Γ, in a clamped cell at 0 K and at low optical frequency", "program": "The DFT code, with our own scripts for combining those by Veithen, Gonze and Ghosez's formula", "known_error": "In our tests on three crystals whose gaps in r²SCAN are under 1.5 eV, CdSe's r was 0.9 times the measured one, GaAs's 1.4 times, and CuCl's had the wrong sign."}, "notes": ["r is in Voigt's notation, with x, y and z along a, b and c. Symmetry gives the entries that aren't listed, and all change sign in the inverted crystal.", "Each largest value is over all polarisations of the light and directions of the field. The field's sense, which isn't given, is the one that makes r positive, and its parts' signs follow that.", "A field E changes the refractive index n by −n³rE/2.", "The values leave out spin–orbit coupling.", "The remaining notes are on the crystal's structure and ground state.", "Without spin–orbit coupling, a narrow gap in r²SCAN+rVV10 of a compound of Sb, Te, Hg or Tl can be too wide as well as too narrow.", "With spin–orbit coupling a gap in r²SCAN+rVV10 is usually too narrow, so it needn't be nearer the real one than the gap without."], "values": {"largest_r_pm_per_V": 5.45, "largest_n3r_pm_per_V": 109, "largest_n3r_over_the_permittivity_along_the_field_pm_per_V": 6.68, "of_the_largest_r": {"light_polarised": "along c", "field": "along c", "electrons_part_pm_per_V": 2.5, "ions_part_pm_per_V": 2.95, "clamped_permittivity_along_the_field": 16.3, "vibrations_that_give_most": [{"frequency_cm-1": 272, "part_pm_per_V": 0.95, "kinetic_energy": "93% on O"}, {"frequency_cm-1": 109, "part_pm_per_V": 0.94, "kinetic_energy": "74% on Sb and 25% on Ba"}, {"frequency_cm-1": 201, "part_pm_per_V": 0.77, "kinetic_energy": "92% on P"}]}, "r_pm_per_V": {"r33": -5.45, "r51": 4.79, "r13": 3.37}, "electrons_parts_pm_per_V": {"r33": -2.5, "r51": 1.09, "r13": 1.05}, "ions_parts_pm_per_V": {"r33": -2.95, "r51": 3.69, "r13": 2.32}, "refractive_indices_for_light_polarised": {"across c": 2.766, "along c": 2.716}}, "structure": {"cell": {"a": 5.131, "c": 18.069}, "sites": [["Ba", "2a", 0, 0, 0], ["Ba", "2a", 0, 0, 0.3591], ["Ba", "4b", 0, 0.5, 0.1623], ["Sb", "2a", 0, 0, 0.8057], ["P", "2a", 0, 0, 0.536], ["O", "2a", 0, 0, 0.1414]], "relaxed_in": "r²SCAN+rVV10", "starting_structure": "a calculated one from the Alexandria database"}, "ground_state": {"method": "r²SCAN+rVV10", "program": "dft", "energy_above_hull_meV_per_atom": 2, "magnetic_order": "none"}, "notes_on_the_results": {"notes": ["The electrons' response keeps r²SCAN's own gap, which is about 1.0 eV on its k-mesh, though a mesh can miss the band edges. The cell is clamped, as above its acoustic resonances, so the part that a piezoelectric strain adds is left out.", "The product n³r is largest for about the same light and field as r.", "The ratio of n³r to the clamped permittivity along the field is largest for about the same light and field as r."]}, "run_times": {"this_property": ["r²SCAN DFPT Raman tensors and χ⁽²⁾ with their ground state (7 atoms, 5×5×5 k-mesh, 11×11×11 k-mesh for the density and further k-points of its own for the field's response): 8.2 min on 16 vCPUs (Intel Xeon).", "r²SCAN+rVV10 finite-difference Γ-point phonons with their ground state, 2 runs (7 atoms): 33 s (100 k-points) and 92 s (392 k-points) on 16 vCPUs (AMD EPYC).", "r²SCAN DFPT permittivity and Born charges with their ground state (7 atoms, 100 k-points, 600-point k-mesh for the density and further k-points of its own for the field's response): 70 s on 16 vCPUs (AMD EPYC).", "Together these used 3.1 vCPU-hours."]}}